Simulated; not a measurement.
{"formula": "Ba2SrZn6", "space_group": "P6/mmm", "property": "optical response and colour of a metal", "method": {"name": "r²SCAN", "program": "dft", "known_error": "In our tests on 21 metals, its reflectance near 633 nm missed the measured one by 4 percentage points in the median, but by 19 to 28 in copper, TiN and AuAl₂, and in an earlier test by 38 in VN."}, "notes": ["The spectrum is that of independent particles, without local fields or spin–orbit coupling. The free electrons' damping isn't calculated, but taken as 0.1 eV. The transitions between bands are smeared by 0.1 eV, and their lifetimes, which would smooth peaks and dips, are left out.", "A reflectance is a flat surface's at normal incidence, and the colour is that of its mirror reflection in daylight. They and ε are means over polarisations. The film is free-standing and has that mean ε, and the sunlight is AM1.5G. The sphere is far smaller than the wavelength, and a value for a range is a mean over photon energy.", "The lowest plasmon is taken as the first energy at which ε₁ rises through zero with an ε₂ under 2, or under 5 if that zero is sharp. The strongest peak of energy loss can lie far higher. Over 8 eV ε₁ often grazes zero, so the plasmon can be many eV wide, and another zero could have counted. Its energy hasn't been tested against measurement."], "structure": {"cell": {"a": 7.928, "c": 4.504}, "sites": [["Ba", "2c", "1/3", "2/3", 0], ["Sr", "1a", 0, 0, 0], ["Zn", "6k", 0.3282, 0, 0.5]], "relaxed_in": "r²SCAN", "starting_structure": "a calculated one from the Alexandria database"}, "values": {"unscreened_plasma_energy_of_free_electrons_eV": 4.46, "polarisation_of_plasmon_and_onset": "none, as they are those of the mean ε", "lowest_plasmon_eV": 9.79, "interband_onset_eV": null, "reflectance_percent": {"450 nm": 47, "550 nm": 66, "633 nm": 67, "650 nm": 68}, "permittivity_at_633_nm": {"ε1": -10, "ε2": 8.2}, "interband_ε2": {"0.5 eV": 57, "0.75 eV": 39, "1 eV": 32, "1.25 eV": 22, "1.5 eV": 15, "2 eV": 7.6, "3 eV": 5.0, "5 eV": 3.7}, "plasmonic_quality_−ε1/ε2_at_633_nm": 1.3, "colour_CIELAB": {"L*": 85, "a*": -7, "b*": 15, "C*": 16}, "sunlight_absorbed_by_an_opaque_piece_percent": 31, "daylight_through_a_10_nm_film_percent": 49, "width_of_hyperbolic_range_eV": 0.0, "absorption_of_a_small_sphere_in_water_um2_per_um3": {"400 to 700 nm": 40, "700 to 1350 nm": 5.8}, "mean_interband_ε2_from_800_to_2500_nm": 31}, "ground_state": {"method": "r²SCAN", "program": "dft", "energy_above_hull_meV_per_atom": 23, "magnetic_order": "none"}, "notes_on_the_results": {"notes": ["With the transitions between bands, the lowest plasmon lies at 9.79 eV, where the mean ε₁ rises through zero and ε₂, with the free electrons' part, is 0.60.", "Up to 8 eV, the mean ε₂ of the transitions between bands has a local peak of 5.5 at 3.2 eV. It is already over 1 at 0.3 eV, the lowest energy that is looked at, so no onset is given. A clear window, in which it stays under 1 just above the plasmon, is looked for only where the plasmon lies under 5 eV.", "At 633 nm, by axis, ε is −14 + 9.7i across c and −3.1 + 5.3i along c. Depending on the polarisation, it reflects 76% across c and 48% along c, a contrast of 28 points.", "Between 0.5 and 5 eV, a small sphere of it in water absorbs with its most prominent peak at 2.70 eV, where its cross-section for each volume is 82 μm² per μm³ and ε is −3.9 + 2.9i for the polarisation that absorbs most. By 5 eV that cross-section has risen further, to 110. The sphere's plasmon needs ε₁ near −3.5 and a small ε₂.", "From 3.82 eV to 5.34 eV, ε₁ is negative for one polarisation and positive for another, and that is the widest of several such stretches. But to count as hyperbolic it has to be larger in size than ε₂ in both, and no such range is 0.05 eV wide. Within that stretch it comes nearest at 4.80 eV, where ε is −2.4 + 3.0i across c and 2.3 + 4.2i along c."]}, "run_times": {"this_property": ["r²SCAN single point with independent-particle optics (9 atoms, 360 k-points, 137 bands, k·p interpolation between the k-points): 90 s on 4 vCPUs (AMD EPYC)."]}}